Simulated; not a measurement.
{"formula": "Li3YBi2", "space_group": "P-3m1", "property": "relaxed structure and formation energy", "method": {"name": "r²SCAN", "program": "dft", "known_error": "On compounds other than oxides and halides in our tests, it missed measured formation enthalpies by 0.06 eV per atom and volumes by 1.6% on average. Its competing phases and elements may have used one too. Put on one zero, their energies agreed within 0.13 meV per atom in nine of ten, but about one magnetic run in fifty ended in another state."}, "notes": ["A learned potential took the relaxation's first steps, and DFT finished it. No distortion of lower symmetry was looked for, except any that an order of spins or orbitals brings, so the crystal may be unstable against one.", "The hull is built from a list of measured and predicted phases of these elements, in the same method. Most of those were relaxed by a learned potential and then loosely by DFT, which in a few left the potential's cell as it was.", "In our tests the cohesive energies of 22 transition metals missed by 0.4 eV per atom on average, and a compound carries its elements' errors in proportion.", "Without spin–orbit coupling, which lowers free atoms of Tl, Pb, Bi and Po, the cohesive energy is too high.", "A label such as Li1 counts that element's sites, in the structure's order.", "Our list of phases has no other structure of this formula, so none was compared."], "caution": "Some of these results are doubtful; see the notes after them.", "values": {"formation_energy_eV_per_atom": -0.811, "energy_above_hull_meV_per_atom": 0, "cohesive_energy_eV_per_atom": 3.05, "band_gap_eV": 0.0, "states_at_fermi_level_per_eV_per_atom": 0.016, "unenhanced_sommerfeld_coefficient_mJ_per_K2_per_mol_of_atoms": 0.04, "density_g_per_cm3": 6.44, "volume_Å3_per_atom": 22.69, "magnetic_order": "none", "formation_energy_with_spin_orbit_eV_per_atom": -0.786, "band_gap_with_spin_orbit_eV": 0.0, "states_at_fermi_level_with_spin_orbit_per_eV_per_atom": 0.06, "dimensions_of_bonding": 3, "is_polar": false, "nearest_neighbours_Å": {"Li–Bi": 2.78, "Li–Li": 2.89, "Y–Bi": 3.23}, "neighbours": {"Li1": "6 Li at 2.89 Å, 6 Bi at 3.25 Å and 2 Y at 3.66 Å", "Li2": "4 Bi (3 at 2.78 and 1 at 2.93 Å), 3 Li at 2.89 Å and 3 Y at 3.72 Å [3 more Li at 3.44 Å]", "Y": "6 Bi at 3.23 Å and 8 Li (2 at 3.66 and 6 at 3.72 Å)", "Bi": "7 Li (3 at 2.78, 1 at 2.93 and 3 at 3.25 Å) and 3 Y at 3.23 Å"}, "lowest_mixture_of_other_formulas": [{"formula": "Li3Bi", "space_group": "P6_3/mmc", "share_of_atoms": 0.667, "formation_energy_eV_per_atom": -0.631, "structure_is_from": "the Materials Project"}, {"formula": "YBi", "space_group": "Fm-3m", "share_of_atoms": 0.333, "formation_energy_eV_per_atom": -1.128, "structure_is_from": "the Materials Project"}], "energy_above_that_mixture_meV_per_atom": -14}, "structure": {"cell": {"a": 4.633, "c": 7.323}, "sites": [["Li", "1a", 0, 0, 0], ["Li", "2d", "1/3", "2/3", 0.1478], ["Y", "1b", 0, 0, 0.5], ["Bi", "2d", "1/3", "2/3", 0.7472]], "relaxed_in": "r²SCAN", "before_relaxation": {"source": "a calculated one from the Materials Project", "space_group": "P-3m1", "cell": {"a": 4.638, "c": 7.324}, "sites": [["Li", "1a", 0, 0, 0], ["Li", "2d", "1/3", "2/3", 0.1491], ["Y", "1b", 0, 0, 0.5], ["Bi", "2d", "1/3", "2/3", 0.7474]]}}, "notes_on_the_results": {"notes": ["The values with spin–orbit coupling rest on a further run, with no atom moved. All the others leave it out. In our tests on four compounds of Pb, formation energies lay 0.12 eV per atom below measured enthalpies on average without the coupling, and 0.03 below with it. The coupling's change in the states at the Fermi level is only rough, above all near a band's edge, since its tetrahedra aren't corrected for the bands' curvature. The states vary steeply with energy near the Fermi level, so their average can be far from the density at that level itself.", "The states at the Fermi level are averaged over about 0.1 eV. The mesh of k-points doesn't resolve so few, so they and the Sommerfeld coefficient are only rough.", "The formation energy is relative to bcc Li, hcp Y (ferromagnetic in r²SCAN, unlike the real metal; the moments lower it by about 40 meV per atom) and rhombohedral Bi.", "The relaxed crystal is itself among the listed phases, one from the Materials Project, and the Materials Project or the COD lists a sample in its space group.", "No moments survive from a start with parallel spins.", "Any gap is under 0.05 eV, as the valence and conduction bands touch or nearly do.", "With spin–orbit coupling it has no gap, as the valence and conduction bands overlap by at least 0.50 eV. Without it there is none, as they touch.", "Its bands, in r²SCAN, touch or overlap only slightly, and that functional can close a real gap."]}, "run_times": {"relaxation_and_ground_state": ["r²SCAN single point, 4 runs (6 atoms): from 6 s (288 k-points, light settings) to 8 s (288 k-points, spin-polarised, light settings) on 4 vCPUs (AMD EPYC), summing to 29 s.", "r²SCAN relaxation (6 atoms, 320 k-points, 5 steps): 10 s on 4 vCPUs (AMD EPYC).", "r²SCAN single point with band energies, 2 runs (6 atoms, 450 k-points): 9 s (bands at 11 k-points) and 15 s (bands at 191 k-points) on 4 vCPUs (AMD EPYC).", "r²SCAN single point with band energies (6 atoms, 450 k-points, bands at 667 k-points): 12 s on 16 vCPUs (AMD EPYC).", "r²SCAN single point with density of states (6 atoms, 196 k-points, 1,568-point k-mesh for the density of states): 8 s on 4 vCPUs (AMD EPYC).", "r²SCAN+SOC single point with density of states (6 atoms, 196 k-points, 1,568-point k-mesh for the density of states): 10 s on 16 vCPUs (AMD EPYC).", "r²SCAN+SOC single point with band energies (6 atoms, 196 k-points, bands at 10 k-points): 13 s on 4 vCPUs (AMD EPYC).", "Together these used 11 vCPU-minutes."]}}